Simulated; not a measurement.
{"formula": "HgAs2O6", "space_group": "P-31m", "property": "band gap", "method": {"name": "HSE06, without phonons or spin–orbit coupling, but for the values that name the coupling", "program": "dft", "known_error": "In our tests on 150 semiconductors to which it gave 1 to 4 eV, HSE06 missed the measured gap by 0.3 eV on average, and was up to about 1 eV too narrow in ionic ones."}, "notes": ["HSE06's band edges were sought on its k-mesh, at points where the ground state's bands lie at or near their edges, and where its own levels pointed to a narrower gap. So a place that symmetry doesn't fix is usually taken from those bands, and is only rough.", "The change that spin–orbit coupling makes to the gap is from HSE06 made self-consistent with it.", "In our tests on 16 gaps under 4 eV, HSE06 with the coupling was 0.2 eV narrower than measured on average, and it can be 1 eV narrower in an ionic crystal.", "Coordinates of k are in the reciprocal axes of the conventional cell."], "structure": {"cell": {"a": 4.87, "c": 5.039}, "sites": [["Hg", "1a", 0, 0, 0], ["As", "2d", "1/3", "2/3", 0.5], ["O", "6k", 0.379, 0, 0.2968]], "relaxed_in": "r²SCAN", "starting_structure": "a measured one from the Crystallography Open Database"}, "values": {"band_gap_eV": 2.6, "gap_type": "indirect", "valence_top_at": "near k = (0.33, 0.33, 0.14)", "conduction_bottom_at": "Γ", "least_direct_gap_eV": 3.44, "least_direct_gap_at": "Γ", "band_gap_with_spin_orbit_eV": 2.54, "least_direct_gap_with_spin_orbit_eV": 3.37}, "ground_state": {"method": "r²SCAN", "program": "dft", "energy_above_hull_meV_per_atom": 0, "band_gap_eV": 1.5, "band_gap_with_spin_orbit_eV": 1.44, "magnetic_order": "none"}, "run_times": {"this_property": ["HSE06 single point with band energies, 2 runs (9 atoms): 11 s (5×5×5 k-mesh, bands at 6 k-points) and 31 s (4×4×4 k-mesh, bands at 1 k-point) on 16 vCPUs.", "HSE06+SOC single point with band energies (9 atoms, 4×4×4 k-mesh, bands at 1 k-point): 50 s on 16 vCPUs (AMD EPYC).", "Together these used 25 vCPU-minutes."]}}